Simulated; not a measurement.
{"formula": "LiFeAs", "space_group": "P4/nmm", "property": "optical response and colour of a metal", "method": {"name": "r²SCAN", "program": "dft", "known_error": "In our tests on 21 metals, its reflectance near 633 nm missed the measured one by 4 percentage points in the median, but by 19 to 28 in copper, TiN and AuAl₂, and in an earlier test by 38 in VN."}, "notes": ["The spectrum is that of independent particles, without local fields or spin–orbit coupling. The free electrons' damping isn't calculated, but taken as 0.1 eV. The transitions between bands are smeared by 0.1 eV, and their lifetimes, which would smooth peaks and dips, are left out.", "A reflectance is a flat surface's at normal incidence, and the colour is that of its mirror reflection in daylight. They and ε are means over polarisations. The film is free-standing and has that mean ε, and the sunlight is AM1.5G. The sphere is far smaller than the wavelength, and a value for a range is a mean over photon energy.", "These are the figures of the magnetic order that is given, and can change much with that order. The plasma energy and colour can be far off if the moments are false. Its magnetic order, with its orbitals, has less symmetry than the structure, and so adds to any difference between polarisations. Domains, or warmth, would average that part out.", "The remaining notes are on the crystal's structure and ground state.", "In square sheets of Fe in tetrahedra, r²SCAN gives moments that are too large, and often a gap. Real crystals with such sheets are mostly metals, with smaller moments or, as in FeSe and LiFeAs, no magnetic order.", "r²SCAN can give a metal moments that are too large, or that the real one lacks, and can choose the wrong order."], "caution": "Some of these results are doubtful; see the notes after them.", "structure": {"origin_choice": 2, "cell": {"a": 3.864, "c": 6.322}, "sites": [["Li", "2c", 0.25, 0.25, 0.3425], ["Fe", "2a", 0.75, 0.25, 0], ["As", "2c", 0.25, 0.25, 0.7628]], "relaxed_in": "r²SCAN", "starting_structure": "a measured one from the Crystallography Open Database"}, "values": {"unscreened_plasma_energy_of_free_electrons_eV": null, "polarisation_of_plasmon_and_onset": "none, as they are those of the mean ε", "lowest_plasmon_eV": null, "interband_onset_eV": 0.3, "reflectance_percent": {"450 nm": 40, "550 nm": 46, "633 nm": 45, "650 nm": 46}, "permittivity_at_633_nm": {"ε1": 7.1, "ε2": 17}, "interband_ε2": {"0.5 eV": 3.3, "0.75 eV": 3.3, "1 eV": 6.8, "1.25 eV": 14, "1.5 eV": 14, "2 eV": 16, "3 eV": 11, "5 eV": 7.7}, "colour_CIELAB": {"L*": 73, "a*": -1, "b*": 5, "C*": 5}, "sunlight_absorbed_by_an_opaque_piece_percent": 57, "daylight_through_a_10_nm_film_percent": 29, "width_of_hyperbolic_range_eV": null, "absorption_of_a_small_sphere_in_water_um2_per_um3": {"400 to 700 nm": 14, "700 to 1350 nm": 2.9}, "mean_interband_ε2_from_800_to_2500_nm": 8.4}, "ground_state": {"method": "r²SCAN", "program": "dft", "energy_above_hull_meV_per_atom": 0, "magnetic_order": "antiferromagnetic"}, "notes_on_the_results": {"notes": ["In this method it is a semimetal, whose few free carriers depend on how the Fermi level is smeared. Their plasma energy comes out about 0.8 eV (0.9 across c and 0.6 along c), which is too rough to count as a value, and the plasmon gets none either.", "Up to 8 eV, the mean ε₂ of the transitions between bands has local peaks of 20 at 1.8 eV and 8.1 at 5.2 eV. It first reaches 1 at 0.30 eV.", "At 633 nm, by axis, ε is 4.8 + 21i across c and 12 + 8.4i along c. Depending on the polarisation, the reflectance runs from 36 to 57%, a contrast of 21 points.", "Between 0.5 and 5 eV, a small sphere of it in water absorbs with its most prominent peak at 4.00 eV, where its cross-section for each volume is 42 μm² per μm³ and ε is −1.2 + 6.6i for the polarisation that absorbs most. The sphere's plasmon needs ε₁ near −3.5 and a small ε₂.", "From 2.86 eV to 3.62 eV, ε₁ is negative for one polarisation and positive for another, and that is the widest of several such stretches. But to count as hyperbolic it has to be larger in size than ε₂ in both, and no such range is 0.05 eV wide. Within that stretch it comes nearest at 3.24 eV, where ε is −1.8 + 9.0i across c and 5.4 + 5.8i along c.", "The order of its spins splits polarisations that the structure makes alike, so its contrast between polarisations and any hyperbolic range may owe something to that order, and aren't given as values.", "The remaining notes are on the crystal's structure and ground state.", "Its volume ends 5% larger than in the measured structure from which it began, which is beyond the usual error.", "Learned potentials relaxed some other structures of this formula and put them higher, and DFT didn't calculate them, so one may still be lower.", "In its magnetic order, a distortion strains the crystal by up to 2.1%, which is averaged out in the structure that is given."]}, "run_times": {"this_property": ["r²SCAN single point with independent-particle optics (12 atoms, 512 k-points, 77 empty bands, spin-polarised): 18 min on 16 vCPUs (AMD EPYC)."]}}